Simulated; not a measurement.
{"formula": "BiMnIn2S6", "space_group": "P2_1/m", "property": "a calculation that gave no result", "of": {"calculation": "the electrons' response", "settings": {"functional": "hse06"}}, "method": {"name": "the electrons' response in HSE06, for the crystal as relaxed in r²SCAN+rVV10", "program": "dft"}, "notes": ["The remaining notes are on the crystal's structure and ground state.", "Without a U, the gap in r²SCAN+rVV10 of a compound with moments on an open d shell can be several times too narrow.", "r²SCAN+rVV10 can choose the wrong magnetic order, or give one to a crystal that really has none."], "caution": "The crystal's structure or ground state is in some doubt; see the notes after the results.", "structure": {"cell": {"a": 11.212, "b": 3.866, "c": 12.37, "beta": 115.11}, "sites": [["Bi", "2e", 0.0992, 0.25, 0.3932], ["Mn", "2e", 0.608, 0.25, 0.8933], ["In", "2e", 0.2274, 0.25, 0.7696], ["In", "2e", 0.4603, 0.25, 0.3618], ["S", "2e", -0.0011, 0.25, 0.7709], ["S", "2e", 0.2973, 0.25, 0.1325], ["S", "2e", 0.4299, 0.25, 0.7087], ["S", "2e", 0.6534, 0.25, 0.5748], ["S", "2e", 0.6568, 0.25, 0.0903], ["S", "2e", 0.8666, 0.25, 0.4]], "relaxed_in": "r²SCAN+rVV10", "starting_structure": "a calculated one from the Open Quantum Materials Database"}, "ground_state": {"method": "r²SCAN+rVV10", "program": "dft", "energy_above_hull_meV_per_atom": 84, "magnetic_order": "antiferromagnetic"}, "notes_on_the_results": {"notes": ["It was stopped before it finished.", "The remaining notes are on the crystal's structure and ground state.", "The crystal's relaxation moved far from the starting structure.", "The ground state's band edges weren't searched for again with spin–orbit coupling, so its gap with that may be too wide."]}, "run_times": {"this_calculation": ["HSE06 single point (40 atoms, 12 k-points, spin-polarised): 4.5 min on 16 vCPUs (Intel Xeon).", "HSE06 DFPT permittivity and Born charges with their ground state, unfinished (40 atoms, 12 k-points, spin-polarised): 15 h on 32 vCPUs (Intel Xeon).", "Together these used 491 vCPU-hours."]}}